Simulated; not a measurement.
{"formula": "CaPbBr4", "space_group": "P2/m", "property": "spin–orbit splittings at the band edges", "method": {"name": "r²SCAN with spin–orbit coupling", "program": "dft", "known_error": "In our tests on 11 semiconductors with no atom heavier than tellurium, r²SCAN's split-off energies were typically 5% under the measured ones (in Carrier and Wei, arXiv:cond-mat/0403409), while its gaps are usually too narrow, and its spin splittings have had only one test against measurement (Sakano et al., arXiv:1205.3005)."}, "notes": ["The bands, and so the gap, were made self-consistent with spin–orbit coupling, with no atom moved.", "The crystal has an inversion, which with time reversal keeps every level twofold, so no band's spins are split.", "The ground state's gap with the coupling is from another run, whose band edges were sought in another way.", "Coordinates of k are in the reciprocal axes of the conventional cell.", "The remaining notes are on the crystal's structure and ground state.", "Without spin–orbit coupling, the gap in r²SCAN+rVV10 of a halide of Tl or Pb is typically about 10% too narrow.", "With spin–orbit coupling a gap in r²SCAN+rVV10 is usually too narrow, so it needn't be nearer the real one than the gap without."], "structure": {"cell": {"a": 6.248, "b": 4.288, "c": 7.541, "beta": 90.71}, "sites": [["Ca", "1a", 0, 0, 0], ["Pb", "1f", 0, 0.5, 0.5], ["Br", "2m", 0.2626, 0, 0.3202], ["Br", "2n", 0.251, 0.5, 0.8462]], "relaxed_in": "r²SCAN+rVV10", "starting_structure": "a calculated one from the Open Quantum Materials Database"}, "values": {"r²SCAN_gap_without_the_coupling_eV": 3.69, "r²SCAN_gap_with_the_coupling_eV": 3.09, "valence_top_at": "zone-boundary point k = (0, 0, 0.5)", "conduction_bottom_at": "near k = (0.38, 0, 0.04)", "valence_spin_splitting_meV": 0, "valence_spin_splitting_coefficient_α_eV_Å": 0, "conduction_spin_splitting_meV": 0, "conduction_spin_splitting_coefficient_α_eV_Å": 0}, "ground_state": {"method": "r²SCAN+rVV10", "program": "dft", "energy_above_hull_meV_per_atom": 20, "magnetic_order": "none"}, "notes_on_the_results": {"notes": ["Without the coupling, the valence edge at the zone-boundary point k = (0, 0, 0.5) has three levels within 862 meV. With it, the second pair of levels there lies 626 meV lower than the first, and the third 1.02 eV lower. The closest fit to one threefold level has a split-off energy of 434 meV. That doesn't count as a value, since levels so far apart may be unrelated, and fit by chance.", "Without the coupling, the conduction edge isn't a threefold level that lies clear of the other bands, so it gets no split-off energy."]}, "run_times": {"this_property": ["r²SCAN single point, 2 runs (6 atoms): 7 s (48 k-points) and 17 s (180 k-points) on 4 vCPUs (Intel Xeon).", "r²SCAN single point with band energies, 2 runs (6 atoms, 48 k-points): 11 s (bands at 16 k-points) and 17 s (bands at 118 k-points) on 4 vCPUs (Intel Xeon).", "r²SCAN+SOC single point with band energies (6 atoms, 48 k-points, with a search for the band edges over many further k-points): 8 s on 16 vCPUs (Intel Xeon).", "Together these used 5.6 vCPU-minutes."]}}